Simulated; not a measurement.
{"formula": "Ag2HgSnTe4", "space_group": "I-42m", "property": "plasma frequency and Fermi velocity", "method": {"name": "r²SCAN+rVV10", "program": "The DFT code and BoltzTraP2 26.3.1", "known_error": "In our tests on 28 metals, its plasma frequencies missed the measured ones by 13% in the median and were mostly too high, most of all in the magnets Fe and FeSn, at 1.7 and 2.6 times the measured."}, "notes": ["The remaining notes are on the crystal's structure and ground state.", "r²SCAN+rVV10 puts Cu's and Ag's filled d levels too high, so such a compound's gap is typically 0.6 to 1.1 eV too narrow, and can close."], "caution": "Some of these results are doubtful; see the notes after them.", "structure": {"cell": {"a": 6.433, "c": 12.883}, "sites": [["Ag", "4d", 0, 0.5, 0.25], ["Hg", "2a", 0, 0, 0], ["Sn", "2b", 0, 0, 0.5], ["Te", "8i", 0.2457, 0.2457, 0.3706]], "relaxed_in": "r²SCAN+rVV10", "starting_structure": "a calculated one, made by putting other elements into a structure from the Materials Project or the Crystallography Open Database and relaxing it with the learned potential PET-OMat"}, "values": {"plasma_frequency_eV": null, "rms_fermi_velocity_1e5_m_per_s": null, "resistivity_times_mean_free_path_1e-16_ohm_m2": null}, "ground_state": {"method": "r²SCAN+rVV10", "program": "dft", "energy_above_hull_meV_per_atom": 20, "magnetic_order": "none"}, "notes_on_the_results": {"notes": ["BoltzTraP2 interpolated the bands from 1221 irreducible k-points. The sums over the Fermi surface are at 300 K, without spin–orbit coupling. The plasma frequency is Drude's, unscreened. All electrons are taken to have one mean free path λ, which isn't calculated. Correlations that make electrons heavier are left out. The figures below failed a check, so they are only a guide, and aren't given as values.", "The plasma frequency is 0.19 eV in the ab plane and 0.18 along c, with a root mean square of 0.19. The root-mean-square velocity is 3.20 × 10⁵ m/s.", "The resistivity times λ is 5300 × 10⁻¹⁶ Ω m² in the ab plane and 5500 along c, with a harmonic mean of 5400. A product of over 999 isn't given as a value, since it is only rough, and the k-mesh's noise can make it far too low.", "With under 0.02 states per eV and atom at the Fermi level the sums are unsure, since the k-meshes may miss or misjudge such small pockets of carriers. The valence and conduction bands overlap by next to nothing, if at all, so the number of carriers depends strongly on the temperature.", "A plasma frequency under 0.2 eV may be mostly the k-mesh's noise."]}, "run_times": {"this_property": ["r²SCAN+rVV10 single point with band energies (8 atoms, 200 k-points, bands at 30 k-points): 27 s on 4 vCPUs (AMD EPYC).", "r²SCAN+rVV10 single point with band energies, 8 runs (8 atoms, 200 k-points): from 14 s (bands at 84 k-points) to 97 s (bands at 1,221 k-points) on 16 vCPUs (AMD EPYC), summing to 4.3 min.", "BoltzTraP2, band interpolation and Boltzmann transport, 5 runs (8 atoms, 4 bands): from 2 s (84 irreducible k-points) to 10 s (1,221 irreducible k-points) on 4 vCPUs (Intel Xeon), summing to 22 s.", "Together these used 72 vCPU-minutes."]}}